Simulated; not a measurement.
{"fragment": "cyclo[CCCH(O)CCHCH]", "formula": "C6H3O", "face": "Mo(111)", "about": "Part of a network of reactions for the thermal atomic layer deposition of Mo on itself. The slab was cut from the crystal at rev-vdW-DF2's lattice (a = 3.149 Å), and is 9.7 Å thick, with its lowest 50% of atoms held. In rev-vdW-DF2 its surface energy is 8% above that of the lowest face that was tried, (110). In rev-vdW-DF2's tests of this slab with Cl, CO and an adatom, a finer k-mesh than the energies' moved an energy of adsorption by up to 0.03 eV (1.5%), a wider cell (where the site was the same) by 0.010 eV (0.6%), and more held layers by 0.06 eV (3.7%), where the percentages are of those energies' mean size.", "method": "Plane-wave PAW DFT. rev-vdW-DF2 made the structures and vibrations, from starts that learned potentials proposed, and r²SCAN+rVV10, optB88-vdW and RPBE are single points on those structures. optB88-vdW is close kin to rev-vdW-DF2, so their agreement shows little, and RPBE has no dispersion, so it binds large fragments too weakly. A star marks what is adsorbed. Each fragment is alone in its cell on a clean face, where a film that grows is crowded and rough. Energies are electronic, with no zero-point energy unless they say so. The slab is Mo84, with its lowest 42 atoms held, in a cell of 1.20 nm² by 25 Å, with a dipole correction. Its k-mesh is 2×2 shifted for structures and 3×3 shifted for energies, which are extrapolated from a Gaussian smearing of 0.2 eV. Each energy had a search for lower electronic states. rev-vdW-DF2's also tested for a magnet, and the other methods have spin only where it found one. Free molecules and solids were relaxed in rev-vdW-DF2 too, in cells and meshes of their own, and each method has one cutoff for them and the slab. Atoms count as bonded within 1.22 times the sum of their covalent radii plus 0.1 Å, and hollows of different stacking aren't told apart. Wavenumbers are with the slab held still, so by the reduced mass the stretch of a bond to one of its atoms is too low, by up to about half where that atom is much the lighter.", "search": "The learned potential PET-MAD relaxed 112 starts, which were made by docking it at random sites. It then tried 96 changes to the lowest. Another learned potential relaxed 144 more starts. DFT relaxed 4 of the proposed structures.", "known_errors": ["Against 9 binding energies of H, O and small molecules on Ru, Rh and Ir, derived from measurements, the mean absolute error was 0.33 eV (29% of the mean size) in rev-vdW-DF2, 0.49 (43%) in r²SCAN+rVV10, 0.33 (29%) in optB88-vdW and 0.29 (25%) in RPBE. In rev-vdW-DF2, all of them were too strong. RPBE's error is mostly that of NH₃ and two alkanes, which it binds too weakly or not at all. In rev-vdW-DF2, 7 differences between them of over 0.2 eV (0.61 on average) were 25% off, and 100% had the right sign. So rev-vdW-DF2 missed our pass mark (0.2 eV and 25%, with differences under 50% off and 85% right in sign). Trends between faces are barely tested. No measured case had a halogen, a precursor or a large ligand, or was on Mo or a compound.", "A random 75 early fragments were searched again, about three times as hard and from another seed. In rev-vdW-DF2 that found a state over 0.1 eV lower (3% of a mean formation energy) in 6 of them, by at most 0.8 eV. The larger ones among them had had about 50 to 65 starts on PET-MAD, where later ones have 112."], "first_starts_that_became_something_else_on_PET-MAD": {"cyclo[C(CHO)CCCHCH]*": 9, "cyclo[C(O)CCCHCHC]* + H*": 8, "CCHCHCCCHO*": 4, "CCCHCHCCHO*": 2, "others": 9}, "formation_energy_eV": {"reaction": "H2O(g) + 6 CH4(g) → cyclo[CCCH(O)CCHCH]* + 11.5 H2(g)", "rev-vdW-DF2": 6.19, "r²SCAN+rVV10": 6.94, "optB88-vdW": 6.24, "RPBE": 8.59, "range": "2.40 eV, 34% of their mean size (0.75 eV without RPBE)", "signs": "agree"}, "in_rev-vdW-DF2": {"bonded": "O to 2 Mo; C to 2 Mo (×2); C to 1 Mo (×2); C to 3 Mo", "bonds_to_the_slab_Å": {"O1–Mo(s)": [2.08, 2.15], "C4–Mo(s)": [2.13, 2.3], "C5–Mo(s)": [2.18, 2.34], "C6–Mo(s)": [2.26], "C8–Mo(s)": [2.25], "C10–Mo(s)": [2.3, 2.49, 2.52]}, "own_bonds_Å": {"O1–C2": 1.44, "C2–C4": 1.52, "C4–C5": 1.43, "C5–C6": 1.45, "C6–C8": 1.46, "C2–C10": 1.54, "C8–C10": 1.45}, "bader_charge_e": -2.28, "bader_charges_e": {"O1": -1.09, "C2": 0.47, "C4": -0.53, "C5": -0.43, "C6": -0.16, "C8": -0.18, "C10": -0.5}, "work_function_eV": {"clean": 4.27, "with_it": 4.2}, "d_band_centre_of_the_bonded_atoms_when_clean_eV": -0.15, "largest_move_of_a_slab_atom_Å": 0.17, "wavenumbers_cm-1": "126 195 212 263 300 351 391 446 474 481 551 573 608 683 745 781 918 935 958 965 998 1122 1162 1207 1225 1279 1304 2895 3047 3080", "poses_and_their_eV_above_it_on_the_structures_mesh": [["O to 2 Mo; C to 1 Mo (×2); C to 3 Mo; C to 4 Mo; C to 2 Mo (×2)", -0.02], ["O to 2 Mo; C to 2 Mo (×2); C to 1 Mo (×2); C to 3 Mo", 0.0], ["O to 2 Mo; C to 1 Mo (×2); C to 2 Mo (×4)", 0.19]], "structure_Å": "O1 0.00 0.00 1.21; C2 1.36 0.14 1.65; H3 1.32 0.27 2.75; C4 2.11 1.33 1.05; C5 3.47 1.44 1.44; C6 4.04 0.38 2.25; H7 4.97 0.51 2.80; C8 3.45 -0.95 2.10; H9 4.01 -1.82 2.46; C10 2.24 -1.08 1.31; Mo(s) -0.82 0.69 -0.65; Mo(s) 0.13 -1.74 0.09; Mo(s) 3.46 2.18 -0.61; Mo(s) 0.84 2.72 0.05; Mo(s) 4.27 -0.30 0.11; Mo(s) 2.57 -2.26 -0.63"}, "run_times": ["a search for a fragment's poses with the learned potential PET-MAD (94 atoms): 600 s on 16 vCPUs (AMD EPYC).", "relaxations with a learned potential, and not DFT (94 atoms): 25 s on one shared H100.", "rev-vdW-DF2 relaxation of a slab, 5 runs (84 to 94 atoms): 71 to 366 s each on 16 vCPUs (AMD EPYC, Intel Xeon).", "rev-vdW-DF2 single point on a slab, with a search for lower electronic states, 4 runs (84 to 94 atoms): 55 to 1,345 s each on 16 vCPUs (AMD EPYC, Intel Xeon).", "r²SCAN+rVV10 single point on a slab, with a search for lower electronic states, 2 runs (84 to 94 atoms): 183 to 240 s each on 16 vCPUs (AMD EPYC).", "optB88-vdW single point on a slab, with a search for lower electronic states, 2 runs (84 to 94 atoms): 81 to 114 s each on 16 vCPUs (Intel Xeon).", "RPBE single point on a slab, with a search for lower electronic states, 2 runs (84 to 94 atoms): 79 to 168 s each on 16 vCPUs (AMD EPYC, Intel Xeon).", "rev-vdW-DF2 force constants of an adsorbate by finite differences in the DFT code, 2 runs (94 atoms): 628 to 704 s each on 16 vCPUs (AMD EPYC)."]}